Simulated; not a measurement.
{"series": "Guests put into the same voids of amorphous TaC, in which only the guest changes", "guest": "Nb", "host": "amorphous TaC", "what": "One extra Nb atom, put in turn into each cell's roomiest void and the roomiest that lies 4.5 Å or more from that, and the lowest way that was found out of the place in which it comes to rest. That can be the site of a host atom, which it has pushed away. These are single hops, often uphill or with neighbours moving too, and not a path across the film.", "method": "Plane-wave PAW DFT in our DFT code, in neutral cells at the host's own lattice, with a Gaussian smearing of 0.1 eV and no vibrational terms. r²SCAN relaxed the atoms to about 0.025 eV/Å, and ran climbing-image elastic bands to 0.06, at the one k-point (¼, ¼, ¼) and without the program's default test that a top has only one unstable direction. Its energies are single points with a search for lower electronic states, on a shifted 2×2×2 mesh, with a smooth cutoff centred on 510 eV, and are extrapolated to no smearing. PBEsol and RPBE have the same structures, scaled to the host's volume in that functional, with no relaxation or search of their own, so a very low barrier can come out negative. They start from r²SCAN's state, or for a foreign guest from V to Ni afresh, with a moment on it.", "search": "The learned potential PET-MAD-S 1.6 let the guest fall, up to six times, to any lower state that it found within 2 Å or behind a barrier under 0.3 eV. It then pulled it in up to 16 directions until it rested in a well 2 Å or more away, and relaxed up to six of those paths. r²SCAN ran up to four of the lowest. From r²SCAN's start, another learned potential then made bands to up to 32 points around the guest, and r²SCAN ran up to three of the lowest. Where r²SCAN met a lower start, both searches proposed again from there, for up to six rounds in all. r²SCAN's lowest band from the last start that moves the guest 1.8 Å or more is given, with any that ends in a well preferred. In 1 of the voids a like guest's result pointed to a much lower path or site, so its path, or its whole structure with this guest in its place, was tried too, with more rounds from any lower start. ", "definitions": "The solution energy is the cell's with the guest, less the host's and that of an atom of the guest's element. Where the host relaxed to a lower state once the guest was taken out, that state is the reference (host_settled_by_eV). The barrier is the path's top over its start, and the top over the element is the sum of those two. Any settling of the glass along the path counts in its top and end. Where the guest's resting place includes the chief moves of a still lower state, which the same cell reached once a guest was taken out in another run, that one is the reference (host_settled_in_another_run_by_eV). An element's reference is its crystal, relaxed in each functional: body-centred cubic Nb. A rate is (kT/h) exp(−barrier/kT), with that prefactor assumed, for a guest that is already at the start. It ignores the hop back, and so is no rate of diffusion. Neighbours lie within 0.45 Å of the sum of the two covalent radii. Charges and volumes are Bader's, and are null where the program warned of unstable basins at or beside the guest, and for Be, whose charges proved erratic. Moments are Hirshfeld's, and in a host that is otherwise no magnet a small one on the cell alone may be an artefact. atoms_near lists those within 3.6 Å of the guest, by their x, y and z from it in Å. band is at the one k-point, and gives each image's distance of the guest from its start in Å, and its energy in eV. Of the other bands, an unfinished one was usually stopped as too high, so its top is no saddle, and one to no well ends under 0.05 eV below its top. band's_warnings are the program's own codes. estimated_change_at_a_relaxed_volume_eV comes from the pressures and the bulk modulus, and isn't included in any value.", "lab_check": "This missed its check. It rests on three loose measurements of Cu's activation energy, with a mark of 25% on average. The last probably includes the energy of solution, and our mean top over the element is 58% under it. We found no value that we could use for amorphous Ta–N, Ta–Si–N, Ti–Si–N, W–N or a carbide. In 32 scored cases in metallic glasses the same barrier was on average 53% off, and too low in all. So these single hops' barriers and rates shouldn't be taken for those of long-range diffusion. No solution energy was checked.", "known_errors": "Sites differ, so in nitrides and carbides a case's mean solution energy has a standard error of about 0.24 eV (34% of its typical size), and its mean barrier one of 0.23 eV (18%). In other hosts those are 0.16 eV (26%) and 0.18 eV (16%). A missed path leaves a barrier too high, and a missed site leaves a solution energy too high and usually its barrier too low. A settling of the glass that no run exposed counts as binding, and leaves a solution energy too low. The later rounds of the search lowered the first round's top by over 0.1 eV in 161 of 791 voids. In 5% of hops the motion across the top is chiefly the host's, so the barrier of the guest's own step may differ. In 15 cases, a search twice as hard from another seed moved 90 solution energies by a mean of 0.24 eV (31% of their mean size): 22 down and 14 up by over 0.1 eV, and at worst by 2.0. It moved 88 barriers by a mean of 0.29 eV (22% of their mean size): 22 down and 24 up by over 0.1 eV, and at worst by 2.5. It moved those 15 cases' mean barriers by a mean of 0.16 eV (12% of their mean size). Going from the one k-point to the mesh moved 1309 barriers of voids and vacancies by a mean of 0.05 eV (5% of their mean size), and a 3×3×3 mesh then moved 16 voids' barriers by a mean of 0.02 eV (1% of their mean size). VASP's r²SCAN, on the same structures, differed from 23 barriers by a mean of 0.005 eV (0.5% of their mean size). The test of a top's order left 13 voids' barriers unchanged, 12 of them in metallic glasses. Three more, in trial cells of nitrides, gave no comparison, as the repeat found a lower start. No larger cell was tried.", "the_host": {"cells": "3 periodic cells with no surface, chosen from four or five for a low energy and no strong Bragg peak, though so small a cell can be partly ordered or demixed. Learned potentials quenched them from the melt (NEP89, under 1 GPa, at about 800 K/ps; PET-MAD-S 1.6 at about 400 K/ps). The learned PET-MAD-S 1.6 annealed each briefly and kept whichever of 440 or more local disturbances, swaps of unlike atoms among them, lowered it, and r²SCAN relaxed it to about zero stress. Such a glass can still settle further, and a deposited film can be more porous, less pure or crystalline.", "atoms_in_a_cell": {"C": 56, "Ta": 56}, "in_r²SCAN_without_spin": {"density_g_cm3": 13.17, "one_cell's_rough_bulk_modulus_GPa": 240, "states_at_the_Fermi_level_per_eV_and_atom": 0.29, "mean_Bader_charges_e": {"C": -1.66, "Ta": 1.66}}}, "over_the_voids": {"solution_energy_eV": {"count": 6, "mean": {"PBEsol": -1.8, "RPBE": -1.27}, "r²SCAN's_range": [-0.61], "r²SCAN's_standard_error": 0.25, "methods'_agreement_beyond_0.05_eV": {"on_each_member's_sign": {"agree": 6, "disagree": 0}, "on_each_pair's_order": {"agree": 12, "disagree": 1, "too_close_to_tell": 2}}}, "barrier_eV": {"count": 6, "mean": {"r²SCAN": 2.02, "PBEsol": 2.03, "RPBE": 1.9}, "r²SCAN's_range": [0.68, 3.4], "r²SCAN's_standard_error": 0.37, "methods'_agreement_beyond_0.05_eV": {"on_each_member's_sign": {"agree": 6, "disagree": 0}, "on_each_pair's_order": {"agree": 15, "disagree": 0}}}, "top_over_the_element_eV": {"count": 6, "mean": {"PBEsol": 0.23, "RPBE": 0.62}, "r²SCAN's_range": [-0.79, 2.79], "r²SCAN's_standard_error": 0.56, "methods'_agreement_beyond_0.05_eV": {"on_each_member's_sign": {"agree": 5, "disagree": 1}, "on_each_pair's_order": {"agree": 15, "disagree": 0}}}}, "voids": [{"cell": 1, "solution_energy_eV": {"PBEsol": -1.91, "RPBE": -1.38}, "barrier_eV": {"r²SCAN": 1.9, "PBEsol": 1.83, "RPBE": 1.76}, "top_over_the_element_eV": {"PBEsol": -0.07, "RPBE": 0.38}, "end_over_start_eV": {"r²SCAN": 1.78, "PBEsol": 1.59, "RPBE": 1.61}, "log10_of_the_hop's_rate_per_s": {"100 °C": {"r²SCAN": -12.8, "PBEsol": -11.9, "RPBE": -10.8, "spread": 2.0}, "400 °C": {"r²SCAN": -1.1, "PBEsol": -0.6, "RPBE": 0.0, "spread": 1.1}}, "host_settled_in_another_run_by_eV": {"r²SCAN": 0.82}, "in_r²SCAN": {"start's_distance_from_the_void_Å": 1.8, "at_the_start": {"neighbours": {"C": {"count": 5, "shortest_Å": 2.16, "mean_Å": 2.46}, "Ta": {"count": 10, "shortest_Å": 2.92, "mean_Å": 3.28}}, "charge_e": 1.23, "volume_Å³": 16.2, "moment_μB": 0.0, "atoms_near": "C -0.10 -1.39 -1.65; C -0.64 0.58 2.11; C 2.16 0.84 -0.83; C -0.61 -2.19 1.13; C -2.77 -0.55 0.27; Ta 0.80 -1.12 2.58; Ta 0.98 -2.81 -0.06; Ta -2.53 1.28 1.11; Ta 2.03 -0.93 -2.10; Ta -0.73 0.11 -3.07; Ta 3.13 -0.35 0.68; Ta 1.13 1.84 2.66; Ta 1.44 2.01 -2.48"}, "host_atoms_displaced_over_1_Å_at_the_start": {"C": 2, "Ta": 1}, "rise_in_the_cell's_pressure_on_insertion_GPa": 0.65, "estimated_change_at_a_relaxed_volume_eV": {"solution_energy": -0.03, "barrier": 0.02}, "at_the_top": {"neighbours": {"C": {"count": 4, "shortest_Å": 2.13, "mean_Å": 2.43}, "Ta": {"count": 10, "shortest_Å": 2.64, "mean_Å": 3.22}}, "charge_e": 1.02, "volume_Å³": 16.9, "moment_μB": 0.0}, "moving_most_across_the_top": "the guest", "at_the_end": {"neighbours": {"C": {"count": 4, "shortest_Å": 2.14, "mean_Å": 2.34}, "Ta": {"count": 9, "shortest_Å": 2.59, "mean_Å": 3.19}}, "charge_e": 1.02, "volume_Å³": 16.5, "moment_μB": 0.0}, "jump_Å": 2.01, "neighbours_left_behind": 6, "other_atoms_that_moved_over_1_Å": ["C 1.9", "C 1.1", "C 1.1"], "band": [[0.0, 0.0], [0.4, 0.11], [0.6, 0.26], [0.9, 0.62], [1.7, 1.79], [2.0, 1.77], [2.0, 1.6]], "other_bands'_tops_eV": ["1.79", "5.55 (unfinished)"], "moved_with_spin": false, "rise_in_the_cell's_pressure_from_start_to_top_GPa": -0.32}}, {"cell": 1, "doubts": ["Some of these results are doubtful; see the notes after them."], "solution_energy_eV": {"r²SCAN": -1.46, "PBEsol": -1.99, "RPBE": -1.41}, "barrier_eV": {"r²SCAN": 0.68, "PBEsol": 0.8, "RPBE": 0.72}, "top_over_the_element_eV": {"r²SCAN": -0.79, "PBEsol": -1.19, "RPBE": -0.68}, "end_over_start_eV": {"r²SCAN": 0.26, "PBEsol": 0.52, "RPBE": 0.31}, "log10_of_the_hop's_rate_per_s": {"100 °C": {"r²SCAN": 3.8, "PBEsol": 2.1, "RPBE": 3.1, "spread": 1.7}, "400 °C": {"r²SCAN": 8.1, "PBEsol": 7.2, "RPBE": 7.7, "spread": 0.9}}, "host_settled_by_eV": {"r²SCAN": 0.8}, "in_r²SCAN": {"start's_distance_from_the_void_Å": 0.5, "at_the_start": {"neighbours": {"C": {"count": 5, "shortest_Å": 2.16, "mean_Å": 2.3}, "Ta": {"count": 11, "shortest_Å": 2.86, "mean_Å": 3.18}}, "charge_e": 1.41, "volume_Å³": 12.9, "moment_μB": 0.0}, "host_atoms_displaced_over_1_Å_at_the_start": {"C": 2}, "rise_in_the_cell's_pressure_on_insertion_GPa": 0.54, "estimated_change_at_a_relaxed_volume_eV": {"solution_energy": -0.02, "barrier": -0.01}, "at_the_top": {"neighbours": {"C": {"count": 5, "shortest_Å": 2.04, "mean_Å": 2.26}, "Ta": {"count": 8, "shortest_Å": 2.72, "mean_Å": 3.19}}, "charge_e": 1.46, "volume_Å³": 13.4, "moment_μB": 0.0}, "moving_most_across_the_top": "the guest", "at_the_end": {"neighbours": {"C": {"count": 4, "shortest_Å": 2.01, "mean_Å": 2.13}, "Ta": {"count": 10, "shortest_Å": 2.81, "mean_Å": 3.2}}, "charge_e": 1.33, "volume_Å³": 13.8, "moment_μB": 0.0}, "jump_Å": 2.66, "neighbours_left_behind": 9, "other_atoms_that_moved_over_1_Å": ["Ta 1.9"], "band": [[0.0, 0.0], [0.3, 0.33], [0.7, 0.58], [0.8, 0.68], [0.8, 0.41], [1.3, 0.69], [1.8], [2.4, 0.54], [2.7, 0.25]], "other_bands'_tops_eV": ["4.07 (unfinished)", "4.17 (unfinished)", "4.66 (unfinished)"], "moved_with_spin": false, "rise_in_the_cell's_pressure_from_start_to_top_GPa": 0.19}, "notes_on_the_results": {"doubts": ["The host settled by 0.8 eV around this guest, so its cell is no longer quite the one that other guests met."]}}, {"cell": 2, "doubts": ["Some of these results are doubtful; see the notes after them."], "solution_energy_eV": {"r²SCAN": -0.81, "PBEsol": -1.37, "RPBE": -0.84}, "barrier_eV": {"r²SCAN": 2.4, "PBEsol": 2.57, "RPBE": 2.26}, "top_over_the_element_eV": {"r²SCAN": 1.58, "PBEsol": 1.2, "RPBE": 1.42}, "end_over_start_eV": {"r²SCAN": -0.7, "PBEsol": -0.55, "RPBE": -0.67}, "log10_of_the_hop's_rate_per_s": {"100 °C": {"r²SCAN": -19.5, "PBEsol": -21.8, "RPBE": -17.7, "spread": 4.1}, "400 °C": {"r²SCAN": -4.8, "PBEsol": -6.1, "RPBE": -3.8, "spread": 2.3}}, "in_r²SCAN": {"start's_distance_from_the_void_Å": 0.2, "at_the_start": {"neighbours": {"C": {"count": 5, "shortest_Å": 2.17, "mean_Å": 2.26}, "Ta": {"count": 12, "shortest_Å": 2.67, "mean_Å": 3.1}}, "charge_e": 1.31, "volume_Å³": 11.9, "moment_μB": 0.0, "atoms_near": "C 1.24 1.73 0.44; C -0.23 0.35 -2.17; C 0.12 -2.06 -0.95; C -0.20 -0.54 2.20; C -2.18 -0.86 0.26; Ta -0.67 -2.38 1.01; Ta -1.72 -1.27 -1.79; Ta -1.94 0.77 1.89; Ta 1.19 1.92 -1.71; C -2.08 2.03 0.03; Ta 0.99 1.26 2.43; Ta 1.53 -1.01 -2.27; Ta 3.11 0.41 0.24; Ta 1.70 -1.58 2.35; Ta -1.72 1.90 -2.10; Ta -0.38 3.28 0.41; Ta 2.00 -2.79 -0.25; C 2.91 0.64 -1.83"}, "host_atoms_displaced_over_1_Å_at_the_start": {}, "rise_in_the_cell's_pressure_on_insertion_GPa": 1.45, "estimated_change_at_a_relaxed_volume_eV": {"solution_energy": -0.03, "barrier": -0.11}, "at_the_top": {"neighbours": {"C": {"count": 5, "shortest_Å": 2.16, "mean_Å": 2.27}, "Ta": {"count": 9, "shortest_Å": 2.64, "mean_Å": 2.96}}, "charge_e": 1.32, "volume_Å³": 12.8, "moment_μB": 0.0}, "moving_most_across_the_top": "Ta, 3.0 Å from the guest", "at_the_end": {"neighbours": {"C": {"count": 6, "shortest_Å": 2.13, "mean_Å": 2.24}, "Ta": {"count": 10, "shortest_Å": 2.85, "mean_Å": 3.23}}, "charge_e": 1.69, "volume_Å³": 11.9, "moment_μB": 0.0}, "jump_Å": 3.55, "neighbours_left_behind": 12, "other_atoms_that_moved_over_1_Å": ["Ta 2.4", "C 1.3", "C 1.1"], "band": [[0.0, 0.0], [0.2, 0.76], [0.1, 2.15], [0.8, 1.69], [0.8, 2.36], [0.8, 1.56], [0.7, 1.22], [1.5, 2.1], [2.9, 0.56], [3.5, -0.44], [3.5, -0.74]], "other_bands'_tops_eV": ["3.16", "3.36 (unfinished)", "3.56 (unfinished)"], "moved_with_spin": false, "rise_in_the_cell's_pressure_from_start_to_top_GPa": 1.48}, "notes_on_the_results": {"doubts": ["The motion across the top is chiefly that of other atoms, so the barrier of the hopping atom's own step may differ."]}}, {"cell": 2, "solution_energy_eV": {"r²SCAN": -1.47, "PBEsol": -1.87, "RPBE": -1.47}, "barrier_eV": {"r²SCAN": 2.12, "PBEsol": 1.98, "RPBE": 1.95}, "top_over_the_element_eV": {"r²SCAN": 0.65, "PBEsol": 0.11, "RPBE": 0.48}, "end_over_start_eV": {"r²SCAN": 1.97, "PBEsol": 1.88, "RPBE": 1.86}, "log10_of_the_hop's_rate_per_s": {"100 °C": {"r²SCAN": -15.7, "PBEsol": -13.9, "RPBE": -13.5, "spread": 2.2}, "400 °C": {"r²SCAN": -2.7, "PBEsol": -1.7, "RPBE": -1.5, "spread": 1.2}}, "in_r²SCAN": {"start's_distance_from_the_void_Å": 2.3, "at_the_start": {"neighbours": {"C": {"count": 5, "shortest_Å": 2.1, "mean_Å": 2.26}, "Ta": {"count": 9, "shortest_Å": 2.84, "mean_Å": 3.02}}, "charge_e": 1.45, "volume_Å³": 12.4, "moment_μB": 0.0}, "host_atoms_displaced_over_1_Å_at_the_start": {"C": 2}, "rise_in_the_cell's_pressure_on_insertion_GPa": 2.5, "estimated_change_at_a_relaxed_volume_eV": {"solution_energy": -0.11, "barrier": -0.01}, "at_the_top": {"neighbours": {"C": {"count": 5, "shortest_Å": 2.14, "mean_Å": 2.36}, "Ta": {"count": 8, "shortest_Å": 2.74, "mean_Å": 3.03}}, "charge_e": 1.33, "volume_Å³": 14.2, "moment_μB": 0.0}, "moving_most_across_the_top": "the guest", "at_the_end": {"neighbours": {"C": {"count": 4, "shortest_Å": 2.24, "mean_Å": 2.31}, "Ta": {"count": 9, "shortest_Å": 2.73, "mean_Å": 3.1}}, "charge_e": 1.25, "volume_Å³": 14.8, "moment_μB": 0.0}, "jump_Å": 2.18, "neighbours_left_behind": 7, "other_atoms_that_moved_over_1_Å": ["C 1.7", "C 1.2"], "band": [[0.0, 0.0], [0.0, 0.11], [0.0, 0.11], [0.0, 0.36], [0.1, 0.8], [0.1, 0.76], [0.1, 0.51], [0.4, 0.7], [0.9, 1.52], [1.5, 2.13], [2.2, 1.95]], "other_bands'_tops_eV": ["3.11", "3.20", "4.25 (unfinished)", "5.53 (unfinished)"], "moved_with_spin": false, "rise_in_the_cell's_pressure_from_start_to_top_GPa": 0.13}}, {"cell": 3, "doubts": ["Some of these results are doubtful; see the notes after them."], "solution_energy_eV": {"PBEsol": -2.74, "RPBE": -2.02}, "barrier_eV": {"r²SCAN": 1.64, "PBEsol": 1.72, "RPBE": 1.55}, "top_over_the_element_eV": {"PBEsol": -1.02, "RPBE": -0.47}, "end_over_start_eV": {"r²SCAN": 0.91, "PBEsol": 0.87, "RPBE": 0.64}, "log10_of_the_hop's_rate_per_s": {"100 °C": {"r²SCAN": -9.2, "PBEsol": -10.4, "RPBE": -8.0, "spread": 2.4}, "400 °C": {"r²SCAN": 0.9, "PBEsol": 0.2, "RPBE": 1.6, "spread": 1.4}}, "host_settled_by_eV": {"r²SCAN": 1.24}, "in_r²SCAN": {"start's_distance_from_the_void_Å": 0.3, "at_the_start": {"neighbours": {"C": {"count": 6, "shortest_Å": 2.3, "mean_Å": 2.43}, "Ta": {"count": 11, "shortest_Å": 2.98, "mean_Å": 3.31}}, "charge_e": 1.34, "volume_Å³": 15.3, "moment_μB": 0.0, "atoms_near": "C -0.58 0.33 2.20; C 2.12 0.55 -0.72; C -1.48 -0.71 1.68; C 1.39 -1.54 1.25; C -2.00 -0.16 -1.37; C -1.61 2.28 -0.04; Ta -0.17 2.61 1.42; Ta -2.70 0.94 1.38; C -3.15 0.01 -0.47; Ta -0.32 -2.27 2.27; Ta 1.64 -0.03 2.79; Ta -1.23 -1.92 -2.35; Ta 1.15 -3.07 -0.24; Ta 2.01 -0.62 -2.56; Ta 3.25 -0.97 0.42; Ta 1.76 2.20 -2.04; Ta -1.12 0.89 -3.18; Ta 2.70 2.12 0.68"}, "host_atoms_displaced_over_1_Å_at_the_start": {"C": 6, "Ta": 3}, "rise_in_the_cell's_pressure_on_insertion_GPa": -0.66, "estimated_change_at_a_relaxed_volume_eV": {"solution_energy": 0.02, "barrier": -0.05}, "at_the_top": {"neighbours": {"C": {"count": 6, "shortest_Å": 2.08, "mean_Å": 2.39}, "Ta": {"count": 8, "shortest_Å": 2.72, "mean_Å": 3.27}}, "charge_e": 1.38, "volume_Å³": 14.9, "moment_μB": 0.0, "atoms_near": "C -0.61 0.10 1.98; C -1.13 0.77 -1.65; C -2.05 0.86 -0.48; C -1.62 -1.73 -0.86; C 0.36 1.21 2.20; Ta -0.06 -1.09 -2.49; C 2.37 -0.68 1.31; Ta -1.71 1.85 1.47; Ta 0.71 -1.43 2.47; C 0.30 -2.80 1.02; Ta 2.15 -2.14 -0.21; C -0.65 3.20 -0.08; Ta -3.35 -0.81 0.30; Ta -0.47 -3.46 -0.80"}, "moving_most_across_the_top": "the guest", "at_the_end": {"neighbours": {"C": {"count": 6, "shortest_Å": 2.08, "mean_Å": 2.29}, "Ta": {"count": 10, "shortest_Å": 2.84, "mean_Å": 3.14}}, "charge_e": 1.51, "volume_Å³": 12.4, "moment_μB": 0.0}, "jump_Å": 3.09, "neighbours_left_behind": 11, "other_atoms_that_moved_over_1_Å": ["C 1.7", "C 1.7"], "band": [[0.0, 0.0], [0.6, 0.91], [1.3, 1.7], [2.1, 0.88], [2.5, 0.77], [3.0, -0.21], [3.0, -0.28], [3.1, 0.79], [3.1, 0.9], [3.1, 0.78], [3.1, 0.89]], "band's_warnings": ["neb_end_point"], "other_bands'_tops_eV": ["1.70", "1.70", "2.64 (unfinished)", "6.69 (unfinished)"], "moved_with_spin": false, "rise_in_the_cell's_pressure_from_start_to_top_GPa": 1.29}, "notes_on_the_results": {"doubts": ["The host settled by 1.2 eV around this guest, so its cell is no longer quite the one that other guests met."]}}, {"cell": 3, "solution_energy_eV": {"r²SCAN": -0.61, "PBEsol": -0.91, "RPBE": -0.52}, "barrier_eV": {"r²SCAN": 3.4, "PBEsol": 3.28, "RPBE": 3.13}, "top_over_the_element_eV": {"r²SCAN": 2.79, "PBEsol": 2.37, "RPBE": 2.61}, "end_over_start_eV": {"r²SCAN": 1.2, "PBEsol": 1.16, "RPBE": 1.09}, "log10_of_the_hop's_rate_per_s": {"100 °C": {"r²SCAN": -33.0, "PBEsol": -31.4, "RPBE": -29.3, "spread": 3.7}, "400 °C": {"r²SCAN": -12.3, "PBEsol": -11.4, "RPBE": -10.3, "spread": 2.0}}, "in_r²SCAN": {"start's_distance_from_the_void_Å": 0.5, "at_the_start": {"neighbours": {"C": {"count": 5, "shortest_Å": 2.15, "mean_Å": 2.27}, "Ta": {"count": 8, "shortest_Å": 2.69, "mean_Å": 2.97}}, "charge_e": 1.0, "volume_Å³": 13.5, "moment_μB": 0.0}, "host_atoms_displaced_over_1_Å_at_the_start": {}, "rise_in_the_cell's_pressure_on_insertion_GPa": 1.62, "estimated_change_at_a_relaxed_volume_eV": {"solution_energy": -0.05, "barrier": -0.11}, "at_the_top": {"neighbours": {"C": {"count": 5, "shortest_Å": 1.99, "mean_Å": 2.18}, "Ta": {"count": 9, "shortest_Å": 2.65, "mean_Å": 3.13}}, "charge_e": 1.29, "volume_Å³": 12.8, "moment_μB": 0.0}, "moving_most_across_the_top": "the guest", "at_the_end": {"neighbours": {"C": {"count": 6, "shortest_Å": 2.07, "mean_Å": 2.16}, "Ta": {"count": 6, "shortest_Å": 2.63, "mean_Å": 2.84}}, "charge_e": 1.33, "volume_Å³": 11.4, "moment_μB": 0.0}, "jump_Å": 2.64, "neighbours_left_behind": 7, "other_atoms_that_moved_over_1_Å": [], "band": [[0.0, 0.0], [0.1, 0.37], [0.1, 0.36], [0.0, 0.08], [0.2, 0.55], [1.0, 1.67], [1.8, 3.36], [2.4, 1.96], [2.6, 1.33], [2.6, 1.32], [2.6, 1.16]], "other_bands'_tops_eV": ["3.41", "3.74"], "moved_with_spin": false, "rise_in_the_cell's_pressure_from_start_to_top_GPa": 1.25}}], "run_times": ["a search for paths on the learned potential PET-MAD-S 1.6 (113 atoms): 3,305 s on 16 vCPUs (AMD EPYC).", "r²SCAN relaxations and elastic bands in our DFT code, for a guest in a void, 16 runs (113 atoms): 35 to 118 s each on one H100.", "searches for saddles and their ends with a learned potential, and not DFT, 7 runs (113 atoms): 23 to 121 s each on one shared H100.", "a search for paths on the learned potential PET-MAD-S 1.6, 2 runs (113 atoms): 1,868 to 2,148 s each on 4 vCPUs (AMD EPYC, Intel Xeon).", "searches for lower electronic states, and single points in r²SCAN, PBEsol and RPBE, in our DFT code, 9 runs (112 to 113 atoms): 33 to 108 s each on one H100.", "r²SCAN relaxation of an element's crystal in our DFT code (1 atoms): 9 s on 8 vCPUs (AMD EPYC).", "PBEsol relaxation of an element's crystal in our DFT code (1 atoms): 7 s on 8 vCPUs (AMD EPYC).", "RPBE relaxation of an element's crystal in our DFT code (1 atoms): 6 s on 8 vCPUs (AMD EPYC).", "searches for lower electronic states, and single points in r²SCAN, PBEsol and RPBE, in our DFT code, 2 runs (112 atoms): 33 to 38 s each on one H200."]}